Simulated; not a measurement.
{"material": "K2Cu5Te5", "space_group": "Cmcm (63)", "method": "Plane-wave PAW DFT in our DFT code, on a perfect, fully ordered crystal, which may really be disordered, or stable only at another pressure or temperature. The main method, r²SCAN, relaxed it at 0 K within its space group, and searched its primitive cell for a lower electronic or magnetic state. Its Fermi surface is in r²SCAN, PBEsol, LAK (the meta-GGA of Lebeda, Aschebrock and Kümmel), HSE06 and r²SCAN with spin–orbit coupling, all from that structure and any moments, with no further search. Spin–orbit coupling is left out unless it's named. The interpolated bands were cut into sheets at a row of energies, for a thermal mean at 295 K, and Chambers's formula was summed over the electrons' semiclassical orbits on them, without magnetic breakdown. Except in any section on phonons, the scattering isn't calculated. Every state is assumed to have either the same mean free path λ or the same relaxation time, whose size then cancels from the weak-field Hall coefficient. In PBEsol and r²SCAN with spin–orbit coupling the sheets are the program's coarser ones, since the run with the usual ones failed. The Hall tensors for assumed scattering in r²SCAN, PBEsol, LAK, HSE06 and r²SCAN with spin–orbit coupling, at 295 and 0 K, and any bands' parts of them, come instead from further runs, in which our own code summed the weak-field limit of Chambers's formula over the sheets' triangles, with no orbits. Those sheets were cut at the usual accuracy.", "definitions": "The Hall tensor R is that of E = (R B) × J, and is negative for electrons. Its mean is a third of its trace. The Hall density is 1/|eR|, from that mean, and counts the carriers only for a single round pocket. ρλ is the resistivity times an equal path, and its mean is that of the mean conductivity. The Hall mobility is the size of the mean R over the mean resistivity, so in an anisotropic metal it mixes directions. It's left out where the anisotropy is extreme, or puts it above the mobility for every choice of axes. The ballistic conductance is per area of the named plane. x lies along a, y in the plane of a and b, and z at right angles to both.", "tests": "Our tests, as shares of a Hall tensor's largest component (or of 0.5e-10 m³/C, if that is more), for assumed scattering: in the main method, finer meshes and sheets moved about 4,000 metals' tensors at 0 K by a median 0.3%, about one in 100 by over 10%, and the worst by 56%. Our own sum over the triangles stands in for the orbits where the usual sheets failed, where ρλ differs over tenfold between directions, or where the tensors at 0 and 295 K lie very far apart. In PBEsol, VASP with BoltzTraP2 repeated 131 cells of up to 8 atoms within a median 2.5% for equal paths and 5% for equal times, though a tenth were over about 20% off, and the worst 73%. The finer settings moved the mean transverse magnetoresistance at 100 T nm by a median 0.3% of itself and up to 20%, where it's over 0.001%. HSE06's k-mesh is twice as coarse as the others', and neither it nor the phonons' meshes were tested.", "lab_check": "Our Hall coefficients missed their lab check, which was fixed beforehand for equal paths. In 15 nonmagnetic compounds at room temperature, two of them silicides and none an aluminide, the main method's differed from the measured ones by a median 59%, with one sign wrong, and 5 of 14 elements' signs were wrong too. For equal times the compounds' differed by 57%, with no sign wrong. With the phonons' own scattering they differed by 39%, with no sign wrong, in the 14 that gave a value. Most of the measurements are of films or were read off figures, and three doubtful ones were left out. Other studies of three of our worst misses, which we looked for only afterwards, differ from those used by up to tenfold and lie nearer to ours, so these figures may overstate our errors up to twofold.", "doubts": ["Dispersion may matter to its structure, and was left out, so any weakly bound layers or chains may lie too far apart.", "Some of these results are doubtful; see the notes after them."], "with_the_phonons'_scattering": "Its phonons weren't calculated, so its stability is unchecked too.", "Hall_coefficient_at_295_K_for_assumed_scattering_1e-10_m3_C": {"r²SCAN": {"equal_mean_free_paths": {"field along a": -502.0, "field along b": 23.9, "field along c": 0.542, "mean": -159.0}, "equal_relaxation_times": {"field along a": -129.0, "field along b": 19.3, "field along c": -4.66, "mean": -38.2}}, "PBEsol": {"equal_mean_free_paths": {"field along a": -301.0, "field along b": 15.6, "field along c": -2.74, "mean": -96.1}, "equal_relaxation_times": {"field along a": -179.0, "field along b": 12.8, "field along c": -4.94, "mean": -57.0}}, "LAK": {"equal_mean_free_paths": {"field along a": -384.0, "field along b": 26.2, "field along c": 2.17, "mean": -119.0}, "equal_relaxation_times": {"field along a": -38.6, "field along b": 20.5, "field along c": -5.2, "mean": -7.76}}, "HSE06": {"equal_mean_free_paths": {"field along a": 33.1, "field along b": 27.5, "field along c": -0.15, "mean": 20.1}, "equal_relaxation_times": {"field along a": 45.7, "field along b": 20.2, "field along c": -8.76, "mean": 19.0}}, "r²SCAN with spin–orbit coupling": {"equal_mean_free_paths": {"field along a": -585.0, "field along b": 31.0, "field along c": 16.6, "mean": -179.0}, "equal_relaxation_times": {"field along a": -112.0, "field along b": 26.4, "field along c": 3.65, "mean": -27.4}}}, "its_mean_for_equal_paths": {"sign": "The methods disagree on its sign.", "range_across_methods_1e-10_m3_C": 199.0, "as_percent_of_their_mean_size": 170.0}, "from_that_mean": {"r²SCAN": {"sign": "as of electrons", "Hall_density_1e22_per_cm3": 0.0392, "Hall_density_per_atom": 0.0102}, "PBEsol": {"sign": "as of electrons", "Hall_density_1e22_per_cm3": 0.0649, "Hall_density_per_atom": 0.0168}, "LAK": {"sign": "as of electrons", "Hall_density_1e22_per_cm3": 0.0526, "Hall_density_per_atom": 0.0136}, "HSE06": {"sign": "as of holes", "Hall_density_1e22_per_cm3": 0.31, "Hall_density_per_atom": 0.0803}, "r²SCAN with spin–orbit coupling": {"sign": "as of electrons", "Hall_density_1e22_per_cm3": 0.0348, "Hall_density_per_atom": 0.00903}}, "by_band_in_r²SCAN_for_equal_paths": {"about": "The bands near the Fermi level, upwards in energy, but for those with next to no part. Two that a screw axis sticks together on a face of the zone count as one.", "bands": [{"percent_of_the_conductivity": 30.3, "part_of_the_mean_Hall_coefficient_1e-10_m3_C": -109.0}, {"percent_of_the_conductivity": 34.8, "part_of_the_mean_Hall_coefficient_1e-10_m3_C": -23.0}, {"percent_of_the_conductivity": 34.6, "part_of_the_mean_Hall_coefficient_1e-10_m3_C": -12.3}, {"percent_of_the_conductivity": 0.3, "part_of_the_mean_Hall_coefficient_1e-10_m3_C": -15.1}]}, "magnetoresistance": {"about": "The rise of the resistivity in a field, in % and to no finer than 0.001, for equal paths. It depends only on the field times the path. A mean is over fields and currents along x, y and z. These values have no lab check.", "transverse_mean": {"r²SCAN": {"100 T nm": 3.3, "1000 T nm": 56.0}, "PBEsol": {"100 T nm": 4.3, "1000 T nm": 68.0}, "LAK": {"100 T nm": 2.3, "1000 T nm": 46.0}, "HSE06": {"100 T nm": 0.61, "1000 T nm": 38.0}, "r²SCAN with spin–orbit coupling": {"100 T nm": 2.4, "1000 T nm": 91.0}}, "longitudinal_mean": {"r²SCAN": {"100 T nm": 2.0, "1000 T nm": 9.9}, "PBEsol": {"100 T nm": 3.3, "1000 T nm": 17.0}, "LAK": {"100 T nm": 1.2, "1000 T nm": 7.3}, "HSE06": {"100 T nm": 0.22, "1000 T nm": 3.8}, "r²SCAN with spin–orbit coupling": {"100 T nm": 0.83, "1000 T nm": 11.0}}, "in_r²SCAN_at_100_T_nm": {"field along x": {"current along x": 0.024, "current along y": 5.7, "current along z": 1.0}, "field along y": {"current along x": 0.49, "current along y": 4.9, "current along z": 5.6}, "field along z": {"current along x": 0.19, "current along y": 7.0, "current along z": 0.99}}}, "Fermi_surface": {"r²SCAN": {"rho_lambda_1e-16_ohm_m2": {"along a": 18.7, "along b": 1880.0, "along c": 171.0, "mean": 50.2}, "mean_speed_1e5_m_s": 5.33, "ballistic_conductance_1e15_S_m2": {"(001)": 0.0573, "(100)": 0.277, "(010)": 0.018, "(110)": 0.269, "(101)": 0.272, "(011)": 0.0404, "(111)": 0.264}}, "PBEsol": {"rho_lambda_1e-16_ohm_m2": {"along a": 18.4, "along b": 695.0, "along c": 121.0, "mean": 46.8}, "mean_speed_1e5_m_s": 5.21, "ballistic_conductance_1e15_S_m2": {"(001)": 0.0729, "(100)": 0.284, "(010)": 0.0281, "(110)": 0.276, "(101)": 0.28, "(011)": 0.0526, "(111)": 0.272}}, "LAK": {"rho_lambda_1e-16_ohm_m2": {"along a": 18.8, "along b": 2860.0, "along c": 188.0, "mean": 51.0}, "mean_speed_1e5_m_s": 5.44, "ballistic_conductance_1e15_S_m2": {"(001)": 0.0537, "(100)": 0.275, "(010)": 0.0163, "(110)": 0.267, "(101)": 0.27, "(011)": 0.0379, "(111)": 0.262}}, "HSE06": {"rho_lambda_1e-16_ohm_m2": {"along a": 18.8, "along b": 5490.0, "along c": 200.0, "mean": 51.4}, "mean_speed_1e5_m_s": 6.79, "ballistic_conductance_1e15_S_m2": {"(001)": 0.0503, "(100)": 0.275, "(010)": 0.0135, "(110)": 0.267, "(101)": 0.269, "(011)": 0.0356, "(111)": 0.261}}, "r²SCAN with spin–orbit coupling": {"rho_lambda_1e-16_ohm_m2": {"along a": 18.7, "along b": 2730.0, "along c": 190.0, "mean": 50.8}, "mean_speed_1e5_m_s": 4.9, "ballistic_conductance_1e15_S_m2": {"(001)": 0.0485, "(100)": 0.275, "(010)": 0.015, "(110)": 0.267, "(101)": 0.27, "(011)": 0.0345, "(111)": 0.262}}}, "at_0_K": {"Hall_coefficient_1e-10_m3_C": {"r²SCAN": {"equal_mean_free_paths": {"field along a": -730.0, "field along b": 22.6, "field along c": -6.96, "mean": -238.0}, "equal_relaxation_times": {"field along a": -109.0, "field along b": 20.0, "field along c": -4.83, "mean": -31.2}}, "PBEsol": {"equal_mean_free_paths": {"field along a": -304.0, "field along b": 16.5, "field along c": -3.13, "mean": -96.8}, "equal_relaxation_times": {"field along a": -191.0, "field along b": 13.0, "field along c": -5.29, "mean": -61.1}}, "LAK": {"equal_mean_free_paths": {"field along a": 32.9, "field along b": 27.8, "field along c": 0.737, "mean": 20.5}, "equal_relaxation_times": {"field along a": 42.7, "field along b": 21.0, "field along c": -7.32, "mean": 18.8}}, "HSE06": {"equal_mean_free_paths": {"field along a": 34.2, "field along b": 27.4, "field along c": -0.322, "mean": 20.4}, "equal_relaxation_times": {"field along a": 45.9, "field along b": 20.2, "field along c": -9.03, "mean": 19.0}}, "r²SCAN with spin–orbit coupling": {"equal_mean_free_paths": {"field along a": -688.0, "field along b": 31.1, "field along c": 18.3, "mean": -213.0}, "equal_relaxation_times": {"field along a": -162.0, "field along b": 27.1, "field along c": 4.97, "mean": -43.3}}}, "largest_change_of_a_component_with_finer_meshes_and_sheets_in_r²SCAN": {"equal_mean_free_paths": {"1e-10_m3_C": 4.7, "percent_of_the_largest_component": 0.6}, "equal_relaxation_times": {"1e-10_m3_C": 5.9, "percent_of_the_largest_component": 5.4}}}, "copper_calculated_likewise": {"Hall_coefficient_at_295_K_1e-10_m3_C": {"with_the_phonons'_scattering": {"r²SCAN": -0.399, "PBEsol": -0.389, "RPBE": -0.477}, "equal_mean_free_paths": {"r²SCAN": -0.357, "PBEsol": -0.358, "LAK": -0.35, "HSE06": -0.375}, "equal_relaxation_times": {"r²SCAN": -0.452, "PBEsol": -0.453, "LAK": -0.444, "HSE06": -0.472}}, "transverse_magnetoresistance_at_100_T_nm_percent": {"r²SCAN": 0.027, "PBEsol": 0.027, "LAK": 0.027, "HSE06": 0.028}}, "structure_in_r²SCAN": {"conventional_cell": {"lengths_A": [4.103, 16.0722, 18.8673], "angles_deg": [90.0, 90.0, 90.0]}, "primitive_vectors_A": [[2.0515, -8.0361, 0.0], [2.0515, 8.0361, 0.0], [0.0, 0.0, 18.8673]], "fractional_sites": [["K", 0.9852, 0.0148, 0.1182], ["K", 0.0148, 0.9852, 0.6182], ["K", 0.9852, 0.0148, 0.3818], ["K", 0.0148, 0.9852, 0.8818], ["Cu", 0.1811, 0.8189, 0.25], ["Cu", 0.8189, 0.1811, 0.75], ["Cu", 0.7736, 0.2264, 0.5444], ["Cu", 0.2264, 0.7736, 0.0444], ["Cu", 0.7736, 0.2264, 0.9556], ["Cu", 0.2264, 0.7736, 0.4556], ["Cu", 0.7047, 0.2953, 0.1475], ["Cu", 0.2953, 0.7047, 0.6475], ["Cu", 0.7047, 0.2953, 0.3525], ["Cu", 0.2953, 0.7047, 0.8525], ["Te", 0.5864, 0.4136, 0.25], ["Te", 0.4136, 0.5864, 0.75], ["Te", 0.6932, 0.3068, 0.6657], ["Te", 0.3068, 0.6932, 0.1657], ["Te", 0.6932, 0.3068, 0.8343], ["Te", 0.3068, 0.6932, 0.3343], ["Te", 0.6307, 0.3693, 0.0232], ["Te", 0.3693, 0.6307, 0.5232], ["Te", 0.6307, 0.3693, 0.4768], ["Te", 0.3693, 0.6307, 0.9768]]}, "notes_on_the_results": {"doubts": ["In HSE06 the program warned of a possible lower state, with a gap or unpaired spins, though true metals can get that warning too. None was searched for.", "For a field along at least one axis, the Hall coefficient's sign depends on the scattering.", "At 0 K, finer settings move r²SCAN's Hall tensor for equal times by over 5% of its largest component.", "In r²SCAN its ρλ differs 100-fold between directions, so a polycrystal's Hall coefficient can lie far from this mean.", "In r²SCAN, PBEsol, LAK, HSE06 and r²SCAN with spin–orbit coupling it conducts so poorly in some direction that the Hall components with the current or the Hall voltage along it, and so their mean, may be numerically unsure."]}, "run_times": ["relaxation of the crystal in our DFT code, with no result as it ran out of memory: 1,186 s on 32 vCPUs (Intel Xeon).", "r²SCAN relaxation of the crystal, with a search for lower electronic states, in our DFT code (24 atoms): 56 s on one H100.", "r²SCAN Fermi sheets at 295 K, with their orbits in a magnetic field, in our DFT code (24 atoms): 1,177 s on 16 vCPUs (Intel Xeon).", "r²SCAN Fermi sheets at 0 K, with their orbits in a magnetic field, in our DFT code, 2 runs (24 atoms): 239 to 611 s each on 16 vCPUs (Intel Xeon).", "PBEsol Fermi sheets at 295 K, with their orbits in a magnetic field, in our DFT code, in which at least one calculation stopped for want of memory: 309 s on 16 vCPUs (AMD EPYC).", "PBEsol Fermi sheets at 295 K, with their orbits in a magnetic field, in our DFT code (24 atoms): 206 s on 16 vCPUs (Intel Xeon).", "PBEsol Fermi sheets at 0 K, with their orbits in a magnetic field, in our DFT code (24 atoms): 203 s on 16 vCPUs (AMD EPYC 9755).", "LAK Fermi sheets at 295 K, with their orbits in a magnetic field, in our DFT code (24 atoms): 510 s on 16 vCPUs (AMD EPYC 9755).", "LAK Fermi sheets at 0 K, with their orbits in a magnetic field, in our DFT code (24 atoms): 278 s on 16 vCPUs (AMD EPYC 9755).", "HSE06 Fermi sheets at 295 K, with their orbits in a magnetic field, in our DFT code (24 atoms): 393 s on 16 vCPUs (AMD EPYC).", "HSE06 Fermi sheets at 0 K, with their orbits in a magnetic field, in our DFT code (24 atoms): 473 s on 16 vCPUs (AMD EPYC).", "r²SCAN with spin–orbit coupling Fermi sheets at 295 K, with their orbits in a magnetic field, in our DFT code, in which at least one calculation stopped for want of memory, 2 runs: 268 to 503 s each on 16 vCPUs (AMD EPYC, Intel Xeon).", "r²SCAN with spin–orbit coupling Fermi sheets at 295 K, with their orbits in a magnetic field, in our DFT code (24 atoms): 215 s on 32 vCPUs (AMD EPYC).", "r²SCAN with spin–orbit coupling Fermi sheets at 0 K, with their orbits in a magnetic field, in our DFT code, in which at least one calculation stopped for want of memory: 438 s on 16 vCPUs (AMD EPYC 9755).", "r²SCAN with spin–orbit coupling Fermi sheets at 0 K, with their orbits in a magnetic field, in our DFT code (24 atoms): 394 s on 32 vCPUs (Intel Xeon).", "r²SCAN Fermi sheets at 295 K, for the sum over their triangles, in our DFT code (24 atoms): 909 s on 16 vCPUs (Intel Xeon).", "PBEsol Fermi sheets at 295 K, for the sum over their triangles, in our DFT code (24 atoms): 668 s on 16 vCPUs (AMD EPYC).", "LAK Fermi sheets at 295 K, for the sum over their triangles, in our DFT code (24 atoms): 505 s on 16 vCPUs (AMD EPYC).", "HSE06 Fermi sheets at 295 K, for the sum over their triangles, in our DFT code (24 atoms): 2,488 s on 16 vCPUs (AMD EPYC 9755).", "r²SCAN with spin–orbit coupling Fermi sheets at 295 K, for the sum over their triangles, in our DFT code, in which at least one calculation stopped for want of memory: 266 s on 16 vCPUs (AMD EPYC).", "r²SCAN with spin–orbit coupling Fermi sheets at 295 K, for the sum over their triangles, in our DFT code, in which at least one calculation stopped for want of memory (24 atoms): 725 s on 32 vCPUs (Intel Xeon).", "r²SCAN with spin–orbit coupling Fermi sheets at 295 K, for the sum over their triangles, in our DFT code (24 atoms): 905 s on 32 vCPUs (AMD EPYC).", "r²SCAN Fermi sheets at 0 K, for the sum over their triangles, in our DFT code (24 atoms): 332 s on 16 vCPUs (Intel Xeon)."]}